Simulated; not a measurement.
{"step": "cyclo[CCHCHCHCH]* → cyclo[CCHCCHCH]* + H*", "face": "ε-TaN(10-11)", "about": "Part of a network of reactions for the thermal atomic layer deposition of TaN on itself. The slab was cut from the crystal at rev-vdW-DF2's lattice (a = 5.210, c = 2.913 Å), and is 9.2 Å thick, with its lowest 58% of atoms held and N outermost. In rev-vdW-DF2 it had the lowest surface energy of 12 endings with the film's own formula, of 4 low-index faces that aren't polar, each in its smallest cell. In rev-vdW-DF2's tests of this slab with Cl, CO and an adatom, a finer k-mesh than the energies' moved an energy of adsorption by up to 0.02 eV (0.7%), a wider cell (where the site was the same) by 0.006 eV (0.3%), and more held layers by 0.03 eV (1.1%), where the percentages are of those energies' mean size. Vibrations are taken on a rigid slab, so by the reduced mass the stretch of a bond to one of its N, other than H's, can be a quarter or more too low. The film is taken to be this form of the crystal, though it may grow in another, or be amorphous.", "method": "Plane-wave PAW DFT in our DFT code. rev-vdW-DF2 made the structures and vibrations, from starts that learned potentials proposed, and r²SCAN+rVV10, optB88-vdW and RPBE are single points on those structures. optB88-vdW is close kin to rev-vdW-DF2, so their agreement shows little, and RPBE has no dispersion, so it binds large fragments too weakly. A star marks what is adsorbed. Each fragment is alone in its cell on a clean face, where a film that grows is crowded and rough. Energies are electronic, with no zero-point energy unless they say so. The slab is Ta48N48, with its lowest 56 atoms held, in a cell of 1.12 nm² by 25 Å, with a dipole correction. Its k-mesh is 2×2 shifted for structures and 3×3 shifted for energies, which are extrapolated from a Gaussian smearing of 0.2 eV. Each energy had a search for lower electronic states. rev-vdW-DF2's also tested for a magnet, and the other methods have spin only where it found one. Wavenumbers are with the slab held still, so by the reduced mass the stretch of a bond to one of its atoms is too low, by up to about half where that atom is much the lighter. Reactants and products are each at their lowest found, and apart, from runs that aren't among those timed here. Atoms count as bonded within 1.22 times the sum of their covalent radii plus 0.1 Å, and hollows of different stacking aren't told apart.", "search": "The learned potential PET-MAD began 18 scans and 40 guesses with the bonds half made, and refined the lowest, which it also tried at 24 other places. Another learned potential climbed from 32 copies of the lowest tops. DFT tried 2 of the lowest paths, and a lower one may exist. Moves between sites and conformers are taken to be faster than the step. One calculator jumped between all these structures, which is the likely cause of any warning on its trajectory's energy.", "known_errors": ["Against 15 barriers of small molecules on Ru, Rh, Ir and NiAl, derived from measurements (three are those of functionals that match molecular beams, one of them RPBE), the mean absolute error was 0.41 eV (46% of the mean size) in rev-vdW-DF2, 0.50 (55%) in r²SCAN+rVV10, 0.35 (39%) in optB88-vdW and 0.16 (18%) in RPBE. On average rev-vdW-DF2 put the 7 from the gas 0.56 eV (77%) too low, the 5 splittings on the surface 0.29 eV (31%) too low and the 3 recombinations 0.28 eV (22%) too high. In rev-vdW-DF2, 29 differences between them of over 0.2 eV (0.87 on average) were 58% off, and 86% had the right sign. So rev-vdW-DF2 missed our pass mark (0.2 eV and 25%, with differences under 50% off and 85% right in sign). RPBE met it. Trends between faces are barely tested. No measured case had a halogen, a precursor or a large ligand, or was on Mo or a silicide.", "A random 162 steps were searched again on PET-MAD alone, about three times as hard and from another seed. In rev-vdW-DF2 its top was over 0.1 eV lower (about 14% of a typical barrier) in 24, and that much higher in 11. Only 10 of the lower ones were converged saddles that lead to the products, and those were at most 0.5 eV lower.", "As a test of the program alone, VASP made r²SCAN+rVV10 single points on the same structures for 1099 steps of smaller fragments without spin. Its barriers differed from our DFT code's by a mean 0.004 eV (0.6% of their mean size), and by at most 0.03."], "outcome": "The top is a saddle that was converged on DFT's forces, with a negative curvature along its mode. DFT relaxations from its two sides gave the structures before and after it. Those could stop at 0.05 eV/Å, so either may be a shelf and no true minimum.", "top_above_the_reactants_eV": {"rev-vdW-DF2": 1.66, "r²SCAN+rVV10": 1.83, "optB88-vdW": 1.8, "RPBE": 1.89, "range": "0.23 eV, 13% of their mean size (0.17 eV without RPBE)"}, "reaction_energy_eV": {"rev-vdW-DF2": 0.22, "r²SCAN+rVV10": 0.23, "optB88-vdW": 0.24, "RPBE": 0.44, "range": "0.22 eV, 78% of their mean size (0.02 eV without RPBE)", "signs": "agree"}, "rates": {"about": "By transition-state theory, at kT/h over the highest in free energy of the top and the two sides, with no tunnelling, diffusion or count of equivalent paths. Where two fragments meet, a constant is per site, and is to be multiplied by both coverages. The adsorbate's atoms vibrate harmonically on a rigid slab, with imaginary modes and those under 50 cm⁻¹ raised to that, which understates the entropy of what is loosely bound.", "°C": [200, 300, 400], "forward": {"rev-vdW-DF2_zero_point_change_to_the_top_eV": -0.22, "rev-vdW-DF2_prefactor_over_the_top_at_300_°C_per_s": "2.8e+12", "log10_rate_constant_per_s": {"rev-vdW-DF2": [-2.9, -0.2, 1.7], "r²SCAN+rVV10": [-4.7, -1.6, 0.5], "optB88-vdW": [-4.3, -1.4, 0.8], "RPBE": [-5.4, -2.2, 0.0], "range": [2.5, 2.0, 1.7], "range_without_RPBE": [1.8, 1.4, 1.2]}}, "backward": {"rev-vdW-DF2_zero_point_change_to_the_top_eV": -0.06, "rev-vdW-DF2_prefactor_over_the_top_at_300_°C_per_s": "5.5e+12", "log10_rate_constant_per_s": {"rev-vdW-DF2": [-2.1, 0.6, 2.4], "r²SCAN+rVV10": [-3.7, -0.8, 1.3], "optB88-vdW": [-3.2, -0.4, 1.6], "RPBE": [-2.2, 0.4, 2.3], "range": [1.6, 1.4, 1.1], "range_without_RPBE": [1.6, 1.4, 1.1]}}}, "in_rev-vdW-DF2": {"apart": {"cyclo[CCHCHCHCH]*": "C to 2 Ta (×2); C to 1 Ta (×3)", "cyclo[CCHCCHCH]*": "C to 3 Ta; C to 2 Ta; C to 1 Ta (×3)", "H*": "H to 2 Ta"}, "along_the_path": {"before": {"eV_against_the_top_on_the_structures_mesh": -1.1, "parting_C4–H5_Å": 1.11, "bonded": "C to 1 N and 2 Ta; C to 2 Ta (×2); C to 1 Ta (×2)"}, "top": {"eV_against_the_top_on_the_structures_mesh": 0.0, "parting_C4–H5_Å": 1.76, "bonded": "C to 1 N and 2 Ta; C to 2 Ta (×2); H to 1 Ta; C to 1 Ta (×2)"}, "after": {"eV_against_the_top_on_the_structures_mesh": -0.12, "parting_C4–H5_Å": 2.41, "bonded": "C to 1 N and 2 Ta; C to 2 Ta (×2); H to 1 Ta; C to 1 Ta (×2)"}}, "at_the_top": {"bonds_to_the_slab_Å": {"C1–N(s)": [1.38], "C1–Ta(s)": [2.35, 2.36], "C2–Ta(s)": [2.24, 2.38], "C4–Ta(s)": [2.25, 2.41], "H5–Ta(s)": [1.86], "C6–Ta(s)": [2.46], "C8–Ta(s)": [2.31]}, "own_bonds_Å": {"C1–C2": 1.52, "C2–H3": 1.1, "C2–C4": 1.52, "C4–C6": 1.41, "C6–H7": 1.09, "C1–C8": 1.46, "C6–C8": 1.49, "C8–H9": 1.1}, "bader_charge_e": -1.16, "bader_charges_e": {"C1": 0.2, "C2": -0.45, "H3": 0.06, "C4": -0.42, "H5": -0.25, "C6": -0.17, "H7": 0.07, "C8": -0.25, "H9": 0.05}, "work_function_eV": {"clean": 4.28, "with_it": 4.28}, "d_band_centre_of_the_bonded_atoms_when_clean_eV": 0.9, "largest_move_of_a_slab_atom_Å": 0.31, "wavenumbers_cm-1": "728i 242 292 324 379 421 463 549 610 671 699 740 755 811 895 911 939 1067 1110 1116 1174 1234 1319 1544 2948 3004 3079", "structure_Å": "C1 0.00 0.00 0.85; C2 -0.11 1.51 0.77; H3 0.57 2.04 1.46; C4 -1.60 1.71 0.96; H5 -1.48 3.41 1.39; C6 -2.16 0.53 1.49; H7 -3.17 0.44 1.88; C8 -1.17 -0.59 1.50; H9 -1.04 -1.27 2.35; Ta(s) 0.45 0.86 -1.30; Ta(s) -0.90 -1.69 -0.51; N(s) 0.99 -0.75 0.25; Ta(s) -0.99 3.39 -0.41; Ta(s) -3.06 0.91 -0.77"}}, "run_times": ["a search for a fragment's poses with the learned potential PET-MAD (105 atoms): 648 s on 16 vCPUs (AMD EPYC).", "a search for a step's saddles with the learned potential PET-MAD (105 atoms): 941 s on 16 vCPUs (Intel Xeon).", "rev-vdW-DF2 search for a saddle and its ends in our DFT code, with the learned potential PET-MAD choosing the steps (105 atoms): 1,283 s on 16 vCPUs (AMD EPYC).", "rev-vdW-DF2 relaxation of a slab in our DFT code (96 atoms): 72 s on 16 vCPUs (AMD EPYC).", "rev-vdW-DF2 single point on a slab in our DFT code, with a search for lower electronic states, 3 runs (96 to 105 atoms): 51 to 1,028 s each on 16 vCPUs (AMD EPYC, Intel Xeon).", "r²SCAN+rVV10 single point on a slab in our DFT code, with a search for lower electronic states, 2 runs (96 to 105 atoms): 408 to 514 s each on 16 vCPUs (Intel Xeon).", "optB88-vdW single point on a slab in our DFT code, with a search for lower electronic states, 2 runs (96 to 105 atoms): 78 to 224 s each on 16 vCPUs (AMD EPYC, Intel Xeon).", "RPBE single point on a slab in our DFT code, with a search for lower electronic states, 2 runs (96 to 105 atoms): 61 to 153 s each on 16 vCPUs (AMD EPYC, Intel Xeon).", "searches for saddles and their ends with a learned potential, and not DFT (105 atoms): 21 s on one shared H100.", "rev-vdW-DF2 force constants of an adsorbate by finite differences in our DFT code, 2 runs (105 atoms): 563 to 728 s each on 16 vCPUs (AMD EPYC)."]}